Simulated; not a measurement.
{"formula": "CdGa2Se2S2", "space_group": "C2", "property": "refractive index and optical absorption", "method": {"name": "r²SCAN+rVV10 by independent particles, moved to HSE06's gap, without excitons, local fields, phonons or spin–orbit coupling", "program": "dft", "known_error": "In our tests on 54 crystals with direct gaps over 1.2 eV, it missed the refractive index measured below the gap by 3% on average, while Abbe numbers were about a quarter too high, and absorption near the edge was often only half the measured."}, "notes": ["The onsets share the error of HSE06's gap. In our tests on 150 semiconductors to which it gave 1 to 4 eV, HSE06 missed the measured gap by 0.3 eV on average, and was up to about 1 eV too narrow in ionic ones.", "The remaining notes are on the crystal's structure and ground state.", "The gap in r²SCAN+rVV10 is typically 20 to 30% too narrow, by our tests."], "structure": {"cell": {"a": 7.922, "b": 10.425, "c": 5.606, "beta": 133.69}, "sites": [["Cd", "2a", 0, 0, 0], ["Ga", "2a", 0, 0.4976, 0], ["Ga", "2b", 0, 0.7409, 0.5], ["Se", "4c", 0.2211, 0.3551, 0.4676], ["S", "4c", 0.2239, 0.6308, 0.989]], "relaxed_in": "r²SCAN+rVV10", "starting_structure": "a calculated one from the Materials Project"}, "values": {"refractive_index_at_long_wavelengths": 2.45, "electronic_permittivity": 6.0, "refractive_index_at_589_nm": 2.6, "refractive_index_at_589_nm_by_polarisation": {"along b": 2.58, "along a": 2.6, "perpendicular to the ab plane": 2.62}, "birefringence_at_long_wavelengths": 0.031, "birefringence_at_589_nm": 0.037, "abbe_number": 12, "onset_of_direct_absorption_at_1_per_μm_eV": 2.89, "onset_above_band_gap_eV": 0.1, "onset_of_direct_absorption_at_10_per_μm_eV": 3.83, "direct_absorption_at_589_nm_per_μm": 0, "efficiency_of_an_ideal_solar_cell_0.5_μm_thick_by_direct_absorption_percent": 6.1}, "ground_state": {"method": "r²SCAN+rVV10", "program": "dft", "energy_above_hull_meV_per_atom": 3, "magnetic_order": "none"}, "notes_on_the_results": {"notes": ["Every transition is moved up by 0.53 eV, which makes the least direct gap 2.79 eV, as in HSE06. That is also its band gap.", "The transition across r²SCAN+rVV10's least direct gap, at Γ, is allowed: its Kane energy 2|p|²/m is 3.53 eV, as a mean over polarisations. Another strong transition lies only 0.13 eV higher, and isn't counted.", "Some polarisation reaches 1 per μm at 2.81 eV, and at 2.96 eV all of them do, a spread of 0.15 eV. The first polarisation lies at 7° from c and the last along b, 90° apart.", "Up to 10 eV, the mean ε₂, smoothed by 0.1 eV, has peaks of 6.7 at 4.5 eV and 10 at 6.4 eV.", "Sunlight (AM1.5G) offers 3.2 mA/cm² above the band gap of 2.79 eV, of which a film 500 nm thick on a mirror, with no reflection at its front, absorbs 2.7. With only the radiative loss of a perfect absorber with that gap, a film's efficiency would be 6.1%.", "Spin–orbit coupling, which is left out, narrows the band gap by 0.06 eV, and may move the onsets by as much. The Abbe number would be lower, with the edge so near to blue light."]}, "run_times": {"this_property": ["HSE06 single point with band energies (7 atoms, 60 k-points, bands at 3 k-points): 23 s on 16 vCPUs (Intel Xeon).", "r²SCAN+rVV10 single point with independent-particle optics (7 atoms, 5×5×5 k-mesh, 77 bands, k·p interpolation between the k-points): 59 s on 4 vCPUs (Intel Xeon).", "r²SCAN+rVV10 single point with independent-particle optics (7 atoms, 5×5×5 k-mesh, 1 k-point for the optics, 13 empty bands): 51 s on 4 vCPUs (Intel Xeon).", "Together these used 13 vCPU-minutes."]}}